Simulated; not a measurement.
{"formula": "BaSrAu", "space_group": "I4mm", "property": "electric field gradients and quadrupole couplings", "method": {"name": "r²SCAN+rVV10", "program": "dft", "known_error": "In our tests on 74 crystals, 83 quadrupole couplings of various elements lay typically 10% from the measured ones, and within 25% four times in five, though small ones can be far off."}, "notes": ["The gradients are for atoms at rest. Vzz is the tensor's principal value of largest size. A coupling is the size of eQVzz/h, for the isotope's tabulated quadrupole moment Q (Stone, IAEA, INDC(NDS)-0833, 2021). The gradients are calculated with harder PAW data than usual, which can change the gradients at elements other than Au by about a tenth.", "Spin–orbit coupling is left out, which can move the gradients at and beside Au. In our tests it moved some heavy elements' by next to nothing, and Bi's in Bi₂Se₃ by over half."], "caution": "Some of these results are doubtful; see the notes after them.", "structure": {"cell": {"a": 3.936, "c": 14.611}, "sites": [["Ba", "2a", 0, 0, 0], ["Sr", "2a", 0, 0, 0.251], ["Au", "2a", 0, 0, 0.6335]], "relaxed_in": "r²SCAN+rVV10", "starting_structure": "a calculated one from the Alexandria database"}, "values": {"sites": {"Ba": {"Vzz_1e21_V_per_m2": -3.15, "asymmetry": 0.0, "isotope": "137Ba", "quadrupole_coupling_size_MHz": 18.0, "highest_NQR_line_MHz": 8.98}, "Sr": {"Vzz_1e21_V_per_m2": 1.6, "asymmetry": 0.0, "isotope": "87Sr", "quadrupole_coupling_size_MHz": 11.8, "highest_NQR_line_MHz": 1.96}}}, "ground_state": {"method": "r²SCAN+rVV10", "program": "dft", "energy_above_hull_meV_per_atom": 26, "magnetic_order": "none"}, "notes_on_the_results": {"notes": ["By Löwdin's projections, Au's d orbitals hold 9.68 electrons, and dxy + dx²−y² − (dxz + dyz)/2 − dz² is 0.00, with z along the axis of Vzz. These counts move charge from anions to cations, so they compare only between sites with like neighbours, and to about 0.03 electron. A positive imbalance makes Vzz more positive, but uneven p orbitals, which aren't counted, often outweigh it.", "At Ba and Sr, a coarser mesh of k-points may change the gradient by up to a quarter, or by 0.04 × 10²¹ V/m² where it is small.", "The remaining notes are on the crystal's structure and ground state.", "Another structure of this formula, one built by analogy with a form of SrCaAu, in space group Pbca, lies 15 meV per atom below the crystal."]}, "run_times": {"this_property": ["r²SCAN+rVV10 single point with electric field gradients (3 atoms, 9,000 k-points, 800 eV cutoff): 60 s on 16 vCPUs (Intel Xeon).", "r²SCAN+rVV10 single point with electric field gradients (3 atoms, 3,888 k-points, 800 eV cutoff): 3.1 min on 4 vCPUs (Intel Xeon).", "r²SCAN+rVV10 single point (3 atoms, 1,944 k-points): 34 s on 4 vCPUs (Intel Xeon).", "Together these used 31 vCPU-minutes."]}}